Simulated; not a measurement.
{"formula": "TiWFe4", "space_group": "F-43m", "property": "relaxed structure and formation energy", "method": {"name": "r²SCAN", "program": "dft", "known_error": "On magnetic metals in our tests, it missed measured formation enthalpies by 0.08 eV per atom and volumes by 2% on average. Its competing phases and elements may have used any of our builds. Put on one zero, their energies agreed within 0.13 meV per atom in nine of ten, but about one magnetic run in fifty ended in another state."}, "notes": ["A learned potential took the relaxation's first steps, and DFT finished it. No distortion of lower symmetry was looked for, except any that an order of spins or orbitals brings, so the crystal may be unstable against one.", "The values with spin–orbit coupling rest on a further run, with no atom moved and the spins started along c. All the others leave it out.", "The hull is built from a list of measured and predicted phases of these elements, in the same method. Most of those were relaxed by a learned potential and then loosely by DFT, which in a few left the potential's cell as it was.", "In our tests the cohesive energies of 22 transition metals missed by 0.4 eV per atom on average, and a compound carries its elements' errors in proportion.", "The states at the Fermi level are averaged over about 0.1 eV.", "The formation energy is relative to ω-Ti (lower in r²SCAN than its usual form), bcc W and ferromagnetic bcc Fe.", "Our list of phases has no other structure of this formula, so none was compared.", "r²SCAN puts the magnetic metals Cr, Fe and Co too low in energy beside many of their compounds, so one that has been made can seem unstable, most of all where that element is among its competing phases. In our tests, the formation energies of CoSb, Co₂P, Zr₂Co, HfCo₂, FeGe, FeSi and Cr₃Si lay about 0.1 to 0.2 eV per atom above measured ones, but those of Pt's alloys with Cr or Fe (CrPt₃, FePt, FePt₃ and Fe₃Pt) lay about as far below.", "r²SCAN can give a metal moments that are too large, or that the real one lacks, and can choose the wrong order."], "structure": {"cell": {"a": 6.77}, "sites": [["Ti", "4a", 0, 0, 0], ["W", "4c", 0.25, 0.25, 0.25], ["Fe", "16e", 0.6247, 0.6247, 0.6247]], "relaxed_in": "r²SCAN", "before_relaxation": {"source": "a calculated one from the Alexandria database", "space_group": "F-43m", "cell": {"a": 6.702}, "sites": [["Ti", "4a", 0, 0, 0], ["W", "4c", 0.25, 0.25, 0.25], ["Fe", "16e", 0.6251, 0.6251, 0.6251]]}}, "values": {"formation_energy_eV_per_atom": 0.024, "energy_above_hull_meV_per_atom": 133, "cohesive_energy_eV_per_atom": 5.19, "band_gap_eV": 0.0, "states_at_fermi_level_per_eV_per_atom": 1.12, "unenhanced_sommerfeld_coefficient_mJ_per_K2_per_mol_of_atoms": 2.64, "density_g_per_cm3": 9.74, "volume_Å3_per_atom": 12.93, "magnetic_order": "ferromagnetic", "kind_of_order_is_decided_in_this_method": true, "net_moment_μB_per_formula_unit": 8.91, "formation_energy_with_spin_orbit_eV_per_atom": 0.027, "band_gap_with_spin_orbit_eV": 0.0, "states_at_fermi_level_with_spin_orbit_per_eV_per_atom": 1.0, "dimensions_of_bonding": 3, "is_polar": false, "nearest_neighbours_Å": {"Fe–Fe": 2.39, "Ti–Fe": 2.81, "W–Fe": 2.81}, "neighbours": {"Ti": "12 Fe at 2.81 Å and 4 W at 2.93 Å", "W": "12 Fe at 2.81 Å and 4 Ti at 2.93 Å", "Fe": "6 Fe (3 at 2.39 and 3 at 2.40 Å), 3 W at 2.81 Å and 3 Ti at 2.81 Å [icosahedron]"}, "lowest_mixture_of_other_formulas": [{"formula": "TiFe2", "space_group": "Fd-3m", "share_of_atoms": 0.467, "formation_energy_eV_per_atom": -0.218, "structure_is_by_analogy": true}, {"formula": "Fe", "share_of_atoms": 0.356}, {"formula": "TiW15", "space_group": "Pm-3m", "share_of_atoms": 0.178, "formation_energy_eV_per_atom": -0.043, "structure_is_from": "our own calculations"}], "energy_above_that_mixture_meV_per_atom": 133}, "notes_on_the_results": {"notes": ["The TiFe₂ in the mixture lies 7 meV per atom below a measured form, which is in space group P6_3/mmc (COD 1539904)."]}, "run_times": {"relaxation_and_ground_state": ["The learned potential PET-OMat, first guess at the structure, which DFT may not use (6 atoms): 8 s on 4 vCPUs (Intel Xeon).", "r²SCAN single point, 12 runs: from 6 s (6 atoms, 5×5×5 k-mesh, spin-polarised) to 34 s (12 atoms, 256 k-points, spin-polarised, light settings) on 4 vCPUs (AMD EPYC), summing to 3.7 min.", "r²SCAN single point (12 atoms, 864 k-points, spin-polarised): 22 s on 16 vCPUs (AMD EPYC).", "r²SCAN relaxation (6 atoms, 8×8×8 k-mesh, spin-polarised, 5 steps): 17 s on 4 vCPUs (AMD EPYC).", "r²SCAN relaxation, 2 runs (12 atoms, 256 k-points, spin-polarised): 10 s (6 steps) and 12 s (5 steps) on 16 vCPUs (AMD EPYC).", "r²SCAN single point (6 atoms, 432 k-points, spin-polarised, light settings): 19 s on 4 vCPUs (AMD EPYC).", "r²SCAN single point with band energies (6 atoms, 12×12×12 k-mesh, bands at 108 k-points, spin-polarised): 33 s on 4 vCPUs (AMD EPYC).", "r²SCAN single point with density of states (6 atoms, 6×6×6 k-mesh, 12×12×12 k-mesh for the density of states, spin-polarised): 17 s on 4 vCPUs (AMD EPYC).", "r²SCAN+SOC single point with density of states (6 atoms, 6×6×6 k-mesh, 12×12×12 k-mesh for the density of states): 17 s on 16 vCPUs (AMD EPYC).", "Together these used 37 vCPU-minutes."]}}